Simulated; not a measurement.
{"series": "Capture at the levels of Sb_Al in rhombohedral LaAlO₃", "what_changes": "the charge", "about": "These values are gathered from the members' own records, and the series may have further members that aren't given here. A pair of members is compared in the methods that have both. The methods disagree on it if two put it in opposite orders, each by more than any stated margin, and it's otherwise too close to tell if one is within that margin. Signs are counted likewise. A percentage is null where the mean size is within the margin. Agreement between methods doesn't show that they're right.", "quantities": [{"quantity": "the level above the valence band, in eV", "methods_and_checks": ["DFT, in supercells of 120 to 224 sites, with the screened hybrid HSE06, r²SCAN with 1/ε∞ of exact exchange (DD-r²SCAN), the middle-range hybrid HISS and plain r²SCAN. Each has its own band edges and its own curves, along the line between the two charges' minima. A small v is a vacancy. HSE06's levels passed their lab check, missing 55 measured ones, mostly in Si, Ge and GaN, by 0.13 eV on average (10% of the gap), while HISS's and r²SCAN's failed it. HSE06's differences within a host missed by 0.14 eV, nearly their own mean size, its only three in oxides were about 0.4 eV too shallow, and no gate oxide or silicon nitride was checked."], "members": [{"member": "(+2/+1)", "note": "+1 is never the stable charge.", "HSE06": 4.91, "DD-r²SCAN": 5.61, "HISS": 5.82, "r²SCAN": 4.16}, {"member": "(+1/0)", "note": "+1 is never the stable charge.", "HSE06": 3.83, "DD-r²SCAN": 4.41, "HISS": 4.48, "r²SCAN": 3.14}], "agreement": {"margin": 0.03, "all methods": {"on_each_member's_sign": {"disagree": 0}, "on_each_pair's_order": {"disagree": 0}}, "DD-r²SCAN against HSE06": {"on_each_member's_sign": {"disagree": 0}, "on_each_pair's_order": {"disagree": 0}, "mean_difference": 0.64, "mean_absolute_difference_as_percent_of_the_mean_size": 14.6, "mean_absolute_difference_in_changes_between_members_as_percent_of_their_mean_size": 11.1}, "HISS against HSE06": {"on_each_member's_sign": {"disagree": 0}, "on_each_pair's_order": {"disagree": 0}, "mean_difference": 0.78, "mean_absolute_difference_as_percent_of_the_mean_size": 17.8, "mean_absolute_difference_in_changes_between_members_as_percent_of_their_mean_size": 24.1}, "r²SCAN against HSE06": {"on_each_member's_sign": {"disagree": 0}, "on_each_pair's_order": {"disagree": 0}, "mean_difference": -0.72, "mean_absolute_difference_as_percent_of_the_mean_size": 16.5, "mean_absolute_difference_in_changes_between_members_as_percent_of_their_mean_size": 5.6}}}, {"quantity": "the mean of the two charges' relaxation energies, in eV", "methods_and_checks": ["DFT, in supercells of 120 to 224 sites, with the screened hybrid HSE06, r²SCAN with 1/ε∞ of exact exchange (DD-r²SCAN), the middle-range hybrid HISS and plain r²SCAN. Each has its own band edges and its own curves, along the line between the two charges' minima. A small v is a vacancy. These missed their lab check: 20 in HSE06, mostly in GaN, were too large by 0.17 eV on average (53% of their mean), as an offset and not a factor, though changes within a host were good to 28%."], "members": [{"member": "(+2/+1)", "note": "+1 is never the stable charge. HSE06's, DD-r²SCAN's, HISS's and r²SCAN's rest on an extended curve.", "HSE06": 1.65, "DD-r²SCAN": 1.74, "HISS": 1.82, "r²SCAN": 1.54}, {"member": "(+1/0)", "note": "+1 is never the stable charge. r²SCAN's rests on an extended curve.", "HSE06": 1.66, "DD-r²SCAN": 1.76, "HISS": 1.85, "r²SCAN": 1.61}], "agreement": {"margin": 0.03, "all methods": {"on_each_member's_sign": {"disagree": 0}, "on_each_pair's_order": {"agree": 0, "disagree": 0}}, "DD-r²SCAN against HSE06": {"on_each_member's_sign": {"disagree": 0}, "on_each_pair's_order": {"agree": 0, "disagree": 0}, "mean_difference": 0.095, "mean_absolute_difference_as_percent_of_the_mean_size": 5.7, "mean_absolute_difference_in_changes_between_members_as_percent_of_their_mean_size": null}, "HISS against HSE06": {"on_each_member's_sign": {"disagree": 0}, "on_each_pair's_order": {"agree": 0, "disagree": 0}, "mean_difference": 0.18, "mean_absolute_difference_as_percent_of_the_mean_size": 10.9, "mean_absolute_difference_in_changes_between_members_as_percent_of_their_mean_size": null}, "r²SCAN against HSE06": {"on_each_member's_sign": {"disagree": 0}, "on_each_pair's_order": {"agree": 0, "disagree": 0}, "mean_difference": -0.08, "mean_absolute_difference_as_percent_of_the_mean_size": 4.8, "mean_absolute_difference_in_changes_between_members_as_percent_of_their_mean_size": null}}}, {"quantity": "the classical barrier to capturing an electron, in eV, where the level is in the gap and the curves give one under 2.5", "methods_and_checks": ["DFT, in supercells of 120 to 224 sites, with the screened hybrid HSE06, r²SCAN with 1/ε∞ of exact exchange (DD-r²SCAN), the middle-range hybrid HISS and plain r²SCAN. Each has its own band edges and its own curves, along the line between the two charges' minima. A small v is a vacancy. These missed their lab check: half of 16 in HSE06 were 0.12 to 2.3 eV where the measured activation energy is under 0.09, so a high one doesn't show that the real capture is slow."], "members": [{"member": "(+2/+1)", "note": "+1 is never the stable charge. HSE06's, DD-r²SCAN's, HISS's and r²SCAN's rest on an extended curve."}, {"member": "(+1/0)", "note": "+1 is never the stable charge.", "HSE06": 0.01, "DD-r²SCAN": 0.01, "HISS": 0.03, "r²SCAN": 0.05}]}, {"quantity": "the classical barrier to capturing a hole, in eV, where the level is in the gap and the curves give one under 2.5", "methods_and_checks": ["DFT, in supercells of 120 to 224 sites, with the screened hybrid HSE06, r²SCAN with 1/ε∞ of exact exchange (DD-r²SCAN), the middle-range hybrid HISS and plain r²SCAN. Each has its own band edges and its own curves, along the line between the two charges' minima. A small v is a vacancy. These missed their lab check: half of 16 in HSE06 were 0.12 to 2.3 eV where the measured activation energy is under 0.09, so a high one doesn't show that the real capture is slow."], "members": [{"member": "(+2/+1)", "note": "+1 is never the stable charge."}, {"member": "(+1/0)", "note": "+1 is never the stable charge."}]}]}